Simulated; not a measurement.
{"formula": "HfTa3N6", "space_group": "P2_1/m", "property": "Bader charges", "method": {"name": "r²SCAN, with Bader's analysis of the density", "program": "our DFT code", "known_error": "In our tests on over 100 crystals, our DFT code's and VASP's mean charges of an element differed by 0.01 e in the median, and by about 0.3 e at most, in perchlorates, where our DFT code's match a calculation with all the electrons."}, "notes": ["Sites are numbered by element in the order of the structure's list, and are given only where an element's atoms differ by 0.05 e or more.", "A Bader charge is not an oxidation state: in a salt it's usually smaller, and in an alloy it also counts how the atoms share the space.", "Our own script averages the atoms' charges, and gives any maximum of the density on a bond between two like atoms of a non-metal or metalloid to those atoms.", "Electrons between the atoms, as in an electride, count as an atom's unless the density has a maximum there.", "The values leave out spin–orbit coupling."], "values": {"mean_charges_e": {"Hf": 2.34, "Ta": 2.57, "N": -1.68}, "charges_of_unlike_sites_e": {"N1": -1.71, "N2": -1.71, "N3": -1.61, "N4": -1.68, "N5": -1.63, "N6": -1.71}, "mean_basin_volumes_Å3": {"Hf": 10.3, "Ta": 9.8, "N": 11.5}}, "structure": {"cell": {"a": 8.54, "b": 3.076, "c": 8.709, "beta": 107.98}, "sites": [["Hf", "2e", 0.0503, 0.25, 0.1915], ["Ta", "2e", 0.1679, 0.25, 0.5817], ["Ta", "2e", 0.4325, 0.25, 0.326], ["Ta", "2e", 0.685, 0.25, 0.0159], ["N", "2e", 0.1241, 0.25, 0.9635], ["N", "2e", 0.3986, 0.25, 0.5633], ["N", "2e", 0.474, 0.25, 0.1098], ["N", "2e", 0.7342, 0.25, 0.7685], ["N", "2e", 0.8006, 0.25, 0.2555], ["N", "2e", 0.921, 0.25, 0.5921]], "relaxed_in": "r²SCAN", "starting_structure": "a calculated one from the Alexandria database"}, "ground_state": {"method": "r²SCAN", "program": "our DFT code", "energy_above_hull_meV_per_atom": 44, "magnetic_order": "none"}, "run_times": {"this_property": ["Our DFT code, r²SCAN single point with Bader charges (20 atoms, 400 k-points): 25 s on 16 vCPUs (AMD EPYC)."]}}